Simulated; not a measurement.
{"material": "Li on β-Ga₂O₃(001)", "family": "contacts to zinc oxide and gallium oxide", "design": {"semiconductor": "beta-Ga2O3", "face": "(001)", "contact": "Li"}, "name": "Li on β-Ga₂O₃(001)", "semiconductor": "beta-Ga2O3", "semiconductor_face": "(001)", "contact": "Li", "contact_structure": "bcc", "contact_space_group": "Im-3m", "spin": "none, so any magnetic order is left out", "terminating_element": null, "segregated_element": null, "method": "Periodic cells of alternating semiconductor and contact, each with two interfaces and its own orientation of the contact, which takes the strain. The learned potential PET-MAD chose each cell's endings and arrangement. The DFT code then relaxed all but the semiconductor's middle in r²SCAN (PAW, 480 eV). A barrier joins r²SCAN's Fermi level to the bulk's HSE06 band edges through the electrostatic potential in that middle. It and the interface energy are means of the cell's two interfaces. The interface energy is against the bulk semiconductor and the strained contact, whose strain energy is the learned potential's, at the chemical potentials given, which are in the middle of any range that is left free, and against the pure element for any added atoms. That with no reservoir has each cell at the potentials that favour it least, of those that the two crystals allow. A relaxation has settled once its forces are under 0.12 eV/Å and the next step promises under 0.03 eV, or once they are under 0.35 eV/Å and two steps have gained under 0.03 eV.", "check_against_measurements": {"summary": "This method failed its comparison with measurements on such contacts. Against published electron barriers of 28 contacts on ZnO and β-Ga₂O₃, it was 0.57 eV off (root mean square), and 0.28 eV too low on average. The difference between two contacts was 0.75 eV off, which is worse than the 0.25 eV of predicting none, as it makes barriers vary with the metal far more than measured ones do. Compounds and interface energies are unchecked. That comparison came before the search was made to favour stoichiometric faces, and a rerun of most of its cases was still worse than predicting none. The calculated gaps of ZnO and β-Ga₂O₃ are only 2.50 and 4.19 eV, against a measured 3.35 (as quoted in Allen's thesis, University of Canterbury, 2008) and 4.88 (as quoted by Mock et al., Physical Review B 96, 245205, 2017), so hole barriers are probably too low. So these values are this method's, and aren't known to be a real contact's.", "properties": {}}, "notes": ["every interface is clean and at 0 K; the search lets the outer 3 to 4 Å of each crystal mix, which for a reactive metal can take up most or all of the contact, as that may be only 11 Å thick", "the search is short and can miss the lowest arrangement, and the barriers have no image lowering or band bending", "the k-mesh is shifted to leave out the zone's centre, so states at a band's very edge aren't sampled; a negative barrier means that the Fermi level lies in the band, and its size is rough", "in choosing the cells, any more or less O than a stoichiometric face has was priced at whichever end of the semiconductor's range of chemical potentials favours it least"], "caution": "Some of these results are doubtful; see the notes after them.", "electron_barrier_eV": -0.11, "hole_barrier_eV": 4.29, "hse06_band_gap_eV": 4.19, "interface_energy_J_per_m2": -4.99, "interface_energy_with_no_reservoir_J_per_m2": -2.7, "values_are": "means over the cells", "cells_without_a_result": 0, "barrier_standard_error_eV": 0.19, "barrier_standard_error_is": "from the 0.27 eV by which such a contact's cells usually scatter", "chemical_potentials_against_the_elements_eV": {"Ga": -2.61, "O": -1.74, "Li": 0.0}, "cells": [{"contact_face": "(211)", "contact_strains_percent": [6.4, -5.4], "area_angstrom2": 74.5, "formula": "Ga63Li45O107", "electron_barrier_eV": -0.14, "hole_barrier_eV": 4.33, "interface_energy_J_per_m2": -5.09, "rough_electron_barriers_at_the_semiconductors_upper_and_lower_faces_from_the_field_in_its_middle_eV": [0.09, -0.37], "k_mesh": [4, 2, 1], "largest_force_eV_per_angstrom": 0.087, "relaxation_settled": true, "thickest_mixed_layer_angstrom": 4.9, "contact_atoms": 45, "contact_atoms_over_3.6_angstrom_from_the_semiconductors": 10, "structure_from_the_learned_potential": {"lattice_angstrom": [[6.077, 0.0, 0.0], [3.038, 12.256, 0.0], [-1.974, -4.037, 33.23]], "species": ["O", "Li", "Li", "Li", "Li", "O", "Li", "O", "Li", "Li", "Li", "O", "Li", "Li", "O", "Li", "Li", "Li", "O", "O", "O", "Li", "O", "O", "Ga", "Ga", "O", "O", "O", "Ga", "Ga", "Ga", "Ga", "Ga", "Li", "O", "O", "O", "O", "O", "O", "O", "O", "Ga", "Ga", "Ga", "Ga", "O", "O", "O", "O", "Ga", "Ga", "Ga", "Ga", "O", "O", "O", "O", "O", "O", "O", "O", "Ga", "Ga", "Ga", "Ga", "O", "O", "O", "O", "Ga", "Ga", "Ga", "Ga", "O", "O", "O", "O", "O", "O", "O", "O", "Ga", "Ga", "Ga", "Ga", "O", "O", "O", "O", "Ga", "Ga", "Ga", "Ga", "O", "O", "O", "O", "O", "O", "O", "O", "Ga", "Ga", "Ga", "Ga", "O", "O", "O", "O", "Ga", "Ga", "Ga", "Ga", "O", "O", "O", "O", "O", "O", "O", "O", "Ga", "Ga", "Ga", "Ga", "O", "O", "O", "O", "Ga", "Ga", "Ga", "Ga", "O", "O", "O", "O", "O", "O", "O", "O", "Ga", "Ga", "Ga", "Ga", "O", "O", "O", "O", "Ga", "Ga", "Ga", "Ga", "O", "O", "O", "O", "O", "O", "O", "O", "Ga", "Ga", "Ga", "Ga", "O", "O", "Ga", "Ga", "O", "O", "Ga", "Ga", "O", "O", "O", "O", "Li", "Li", "O", "Li", "Li", "Li", "O", "Li", "Li", "O", "Li", "O", "Li", "Li", "Li", "Li", "Li", "O", "O", "Li", "Li", "Li", "Li", "Li", "Li", "Li", "Li", "Li", "Li", "Li", "Li", "Li", "Li", "Li", "Li", "Li"], "cartesian_positions_angstrom": [[3.836, 5.612, -13.868], [2.713, 6.618, -12.929], [4.575, 9.803, -13.061], [3.159, 3.878, -12.973], [6.055, 3.228, -12.866], [3.029, 10.078, -12.113], [9.023, 11.926, -12.199], [1.561, 3.497, -11.959], [4.549, 5.473, -12.016], [6.186, 7.827, -11.96], [1.629, 1.597, -12.122], [4.612, 3.589, -11.874], [6.065, 11.665, -11.918], [4.225, 1.715, -11.771], [6.066, 9.83, -11.791], [7.299, 5.284, -11.778], [3.023, 8.355, -11.229], [7.931, 10.477, -10.725], [2.945, 6.274, -10.971], [6.0, 6.238, -10.864], [4.554, 0.112, -10.82], [4.16, 10.537, -10.714], [1.539, 0.16, -10.842], [7.623, 8.419, -10.032], [1.589, 3.286, -10.118], [4.642, 3.386, -10.068], [3.133, 2.286, -9.957], [4.437, 8.422, -10.001], [6.12, 2.31, -9.839], [6.029, 9.27, -9.962], [4.515, 6.562, -9.611], [7.564, 6.56, -9.59], [6.083, 0.443, -9.487], [3.045, 0.424, -9.483], [2.978, 8.998, -8.934], [1.526, 4.689, -8.913], [3.046, 10.851, -8.924], [4.538, 4.735, -8.854], [6.068, 10.776, -8.877], [3.02, 6.751, -8.184], [6.08, 6.757, -8.181], [4.54, 0.62, -8.126], [1.553, 0.628, -8.13], [3.027, 4.869, -7.428], [4.538, 10.982, -7.428], [6.067, 4.892, -7.409], [7.625, 10.989, -7.422], [7.659, 9.022, -7.247], [3.031, 2.954, -7.201], [4.519, 9.019, -7.235], [6.065, 2.966, -7.166], [6.089, 8.091, -6.836], [1.51, 1.976, -6.804], [4.549, 1.972, -6.803], [3.052, 7.974, -6.74], [6.08, 11.249, -6.304], [4.541, 5.235, -6.284], [3.047, 11.328, -6.282], [1.518, 5.224, -6.292], [3.038, 7.56, -5.014], [1.52, 1.482, -5.061], [6.08, 7.639, -5.08], [4.553, 1.48, -5.06], [6.076, 10.878, -4.484], [4.557, 4.751, -4.484], [3.038, 10.878, -4.484], [1.519, 4.751, -4.484], [3.038, 3.757, -4.196], [4.557, 9.885, -4.196], [6.076, 3.757, -4.196], [7.596, 9.885, -4.196], [3.038, 1.848, -3.866], [4.557, 7.976, -3.866], [6.076, 1.848, -3.866], [7.596, 7.976, -3.866], [6.076, 12.213, -3.178], [4.557, 6.085, -3.178], [3.038, 12.213, -3.178], [1.519, 6.085, -3.178], [3.038, 8.141, -2.462], [1.519, 2.013, -2.462], [6.076, 8.141, -2.462], [4.557, 2.013, -2.462], [3.038, 6.251, -1.775], [1.519, 0.123, -1.775], [6.076, 6.251, -1.775], [4.557, 0.123, -1.775], [3.038, 4.341, -1.445], [4.557, 10.469, -1.445], [6.076, 4.341, -1.445], [7.596, 10.469, -1.445], [3.038, 9.476, -1.156], [1.519, 3.348, -1.156], [6.076, 9.476, -1.156], [4.557, 3.348, -1.156], [3.038, 0.476, -0.616], [4.557, 6.604, -0.616], [6.076, 0.476, -0.616], [7.596, 6.604, -0.616], [3.038, 9.008, 0.616], [1.519, 2.88, 0.616], [6.076, 9.008, 0.616], [4.557, 2.88, 0.616], [3.038, 0.008, 1.156], [4.557, 6.136, 1.156], [6.076, 0.008, 1.156], [7.596, 6.136, 1.156], [3.038, 5.143, 1.445], [4.557, 11.271, 1.445], [6.076, 5.143, 1.445], [7.596, 11.271, 1.445], [3.038, 3.233, 1.775], [4.557, 9.361, 1.775], [6.076, 3.233, 1.775], [7.596, 9.361, 1.775], [3.038, 1.343, 2.462], [4.557, 7.471, 2.462], [6.076, 1.343, 2.462], [7.596, 7.471, 2.462], [3.038, 9.527, 3.178], [1.519, 3.399, 3.178], [6.076, 9.527, 3.178], [4.557, 3.399, 3.178], [3.038, 7.636, 3.866], [1.519, 1.509, 3.866], [6.076, 7.636, 3.866], [4.557, 1.509, 3.866], [3.038, 5.727, 4.196], [4.557, 11.855, 4.196], [6.076, 5.727, 4.196], [7.596, 11.855, 4.196], [3.038, 10.861, 4.484], [1.519, 4.734, 4.484], [6.076, 10.861, 4.484], [4.557, 4.734, 4.484], [3.039, 1.895, 5.038], [4.558, 7.974, 5.059], [6.076, 1.903, 5.035], [7.596, 7.974, 5.06], [3.039, 10.355, 6.253], [1.516, 4.34, 6.3], [6.078, 10.362, 6.258], [4.561, 4.347, 6.304], [6.078, 1.428, 6.786], [4.56, 7.502, 6.81], [7.597, 7.503, 6.81], [3.04, 1.418, 6.791], [1.516, 0.412, 7.097], [4.562, 0.413, 7.102], [3.04, 6.56, 7.264], [6.078, 6.562, 7.265], [4.558, 10.749, 7.362], [7.596, 10.75, 7.364], [3.037, 4.642, 7.432], [6.078, 4.646, 7.447], [3.041, 2.775, 8.094], [6.079, 2.766, 8.116], [7.593, 8.834, 8.144], [4.56, 8.837, 8.14], [3.042, 10.887, 8.764], [6.082, 10.911, 8.787], [1.511, 4.811, 8.948], [4.568, 4.811, 8.969], [3.04, 9.028, 9.472], [1.529, 2.919, 9.517], [6.074, 9.069, 9.472], [4.551, 2.917, 9.526], [1.551, 0.97, 9.752], [4.556, 0.971, 9.77], [9.134, 12.265, 9.954], [6.09, 12.24, 10.065], [3.033, 7.169, 10.185], [6.067, 7.176, 10.204], [4.546, 6.098, 10.318], [1.513, 6.104, 10.286], [3.037, 2.938, 10.75], [7.606, 9.399, 10.755], [6.084, 2.904, 10.803], [4.559, 9.391, 10.75], [1.361, 1.518, 11.635], [4.523, 10.853, 11.888], [3.069, 12.172, 11.812], [4.806, 1.522, 11.666], [6.11, 8.495, 11.759], [7.692, 10.901, 11.85], [6.094, 11.943, 11.896], [3.042, 8.863, 11.866], [6.078, 4.272, 11.973], [4.519, 5.465, 12.077], [3.003, 4.223, 11.949], [1.506, 5.463, 12.028], [2.969, 6.182, 12.959], [6.068, 6.361, 12.888], [3.144, 11.729, 13.582], [4.631, 8.936, 13.944], [3.108, 0.186, 13.6], [3.084, 9.83, 13.586], [6.15, 8.076, 13.577], [7.473, 9.228, 13.892], [7.644, 2.283, 15.372], [6.28, 7.569, 15.302], [4.416, 3.863, 15.052], [7.336, 5.108, 16.557], [3.065, 10.028, 15.448], [4.793, 1.028, 15.971], [1.642, 8.009, 17.98], [5.066, 3.601, 17.834], [4.039, 6.364, 16.944], [5.592, 11.314, 16.473], [0.651, 1.098, 18.074], [4.821, 9.054, 18.213], [2.234, 3.135, 18.384], [5.651, 5.742, 20.102], [2.165, 10.744, 17.882], [3.4, 1.053, 18.576]]}, "structure_relaxed_in_r2scan": {"lattice_angstrom": [[6.077, 0.0, 0.0], [3.038, 12.256, 0.0], [-1.909, -3.931, 33.189]], "species": ["O", "Li", "Li", "Li", "Li", "O", "Li", "O", "Li", "Li", "Li", "O", "Li", "Li", "O", "Li", "Li", "Li", "O", "O", "O", "Li", "O", "O", "Ga", "Ga", "O", "O", "O", "Ga", "Ga", "Ga", "Ga", "Ga", "Li", "O", "O", "O", "O", "O", "O", "O", "O", "Ga", "Ga", "Ga", "Ga", "O", "O", "O", "O", "Ga", "Ga", "Ga", "Ga", "O", "O", "O", "O", "O", "O", "O", "O", "Ga", "Ga", "Ga", "Ga", "O", "O", "O", "O", "Ga", "Ga", "Ga", "Ga", "O", "O", "O", "O", "O", "O", "O", "O", "Ga", "Ga", "Ga", "Ga", "O", "O", "O", "O", "Ga", "Ga", "Ga", "Ga", "O", "O", "O", "O", "O", "O", "O", "O", "Ga", "Ga", "Ga", "Ga", "O", "O", "O", "O", "Ga", "Ga", "Ga", "Ga", "O", "O", "O", "O", "O", "O", "O", "O", "Ga", "Ga", "Ga", "Ga", "O", "O", "O", "O", "Ga", "Ga", "Ga", "Ga", "O", "O", "O", "O", "O", "O", "O", "O", "Ga", "Ga", "Ga", "Ga", "O", "O", "O", "O", "Ga", "Ga", "Ga", "Ga", "O", "O", "O", "O", "O", "O", "O", "O", "Ga", "Ga", "Ga", "Ga", "O", "O", "Ga", "Ga", "O", "O", "Ga", "Ga", "O", "O", "O", "O", "Li", "Li", "O", "Li", "Li", "Li", "O", "Li", "Li", "O", "Li", "O", "Li", "Li", "Li", "Li", "Li", "O", "O", "Li", "Li", "Li", "Li", "Li", "Li", "Li", "Li", "Li", "Li", "Li", "Li", "Li", "Li", "Li", "Li", "Li"], "cartesian_positions_angstrom": [[3.803, 5.561, -13.854], [2.734, 6.65, -12.968], [4.569, 9.772, -13.122], [3.157, 3.867, -13.003], [6.103, 3.37, -12.903], [3.033, 10.073, -12.115], [9.045, 11.887, -12.307], [1.567, 3.533, -11.919], [4.584, 5.464, -12.088], [6.215, 7.845, -12.025], [1.646, 1.624, -12.134], [4.624, 3.572, -11.877], [6.055, 11.676, -12.007], [4.419, 1.677, -11.988], [6.036, 9.862, -11.72], [7.295, 5.337, -11.85], [3.01, 8.369, -11.234], [7.85, 10.464, -10.865], [2.958, 6.276, -10.929], [6.01, 6.25, -10.833], [4.554, 0.13, -10.812], [4.206, 10.522, -10.803], [1.541, 0.16, -10.81], [7.62, 8.423, -9.994], [1.558, 3.297, -10.108], [4.603, 3.352, -10.085], [3.09, 2.301, -9.882], [4.424, 8.42, -9.956], [6.103, 2.308, -9.81], [6.018, 9.258, -9.942], [4.497, 6.548, -9.637], [7.556, 6.559, -9.598], [6.083, 0.43, -9.525], [3.046, 0.429, -9.514], [2.97, 9.022, -8.94], [1.514, 4.691, -8.873], [3.048, 10.862, -8.861], [4.537, 4.714, -8.846], [6.071, 10.775, -8.84], [3.018, 6.744, -8.159], [6.078, 6.753, -8.153], [4.533, 0.619, -8.114], [1.554, 0.625, -8.113], [3.027, 4.871, -7.434], [4.538, 11.0, -7.433], [6.066, 4.896, -7.422], [7.623, 11.003, -7.43], [7.656, 9.034, -7.196], [3.03, 2.966, -7.125], [4.523, 9.033, -7.177], [6.066, 2.972, -7.108], [6.09, 8.085, -6.835], [1.511, 1.97, -6.81], [4.548, 1.966, -6.81], [3.053, 7.975, -6.742], [6.081, 11.27, -6.28], [4.543, 5.24, -6.266], [3.042, 11.338, -6.256], [1.516, 5.231, -6.269], [3.039, 7.582, -4.993], [1.52, 1.497, -5.037], [6.08, 7.651, -5.052], [4.554, 1.496, -5.037], [6.076, 10.878, -4.484], [4.557, 4.751, -4.484], [3.038, 10.878, -4.484], [1.519, 4.751, -4.484], [3.038, 3.757, -4.196], [4.557, 9.885, -4.196], [6.076, 3.757, -4.196], [7.596, 9.885, -4.196], [3.038, 1.848, -3.866], [4.557, 7.976, -3.866], [6.076, 1.848, -3.866], [7.596, 7.976, -3.866], [6.076, 12.213, -3.178], [4.557, 6.085, -3.178], [3.038, 12.213, -3.178], [1.519, 6.085, -3.178], [3.038, 8.141, -2.462], [1.519, 2.013, -2.462], [6.076, 8.141, -2.462], [4.557, 2.013, -2.462], [3.038, 6.251, -1.775], [1.519, 0.123, -1.775], [6.076, 6.251, -1.775], [4.557, 0.123, -1.775], [3.038, 4.341, -1.445], [4.557, 10.469, -1.445], [6.076, 4.341, -1.445], [7.596, 10.469, -1.445], [3.038, 9.476, -1.156], [1.519, 3.348, -1.156], [6.076, 9.476, -1.156], [4.557, 3.348, -1.156], [3.038, 0.476, -0.616], [4.557, 6.604, -0.616], [6.076, 0.476, -0.616], [7.596, 6.604, -0.616], [3.038, 9.008, 0.616], [1.519, 2.88, 0.616], [6.076, 9.008, 0.616], [4.557, 2.88, 0.616], [3.038, 0.008, 1.156], [4.557, 6.136, 1.156], [6.076, 0.008, 1.156], [7.596, 6.136, 1.156], [3.038, 5.143, 1.445], [4.557, 11.271, 1.445], [6.076, 5.143, 1.445], [7.596, 11.271, 1.445], [3.038, 3.233, 1.775], [4.557, 9.361, 1.775], [6.076, 3.233, 1.775], [7.596, 9.361, 1.775], [3.038, 1.343, 2.462], [4.557, 7.471, 2.462], [6.076, 1.343, 2.462], [7.596, 7.471, 2.462], [3.038, 9.527, 3.178], [1.519, 3.399, 3.178], [6.076, 9.527, 3.178], [4.557, 3.399, 3.178], [3.038, 7.636, 3.866], [1.519, 1.509, 3.866], [6.076, 7.636, 3.866], [4.557, 1.509, 3.866], [3.038, 5.727, 4.196], [4.557, 11.855, 4.196], [6.076, 5.727, 4.196], [7.596, 11.855, 4.196], [3.038, 10.861, 4.484], [1.519, 4.734, 4.484], [6.076, 10.861, 4.484], [4.557, 4.734, 4.484], [3.038, 1.873, 5.02], [4.558, 7.968, 5.036], [6.076, 1.88, 5.017], [7.596, 7.969, 5.036], [3.038, 10.359, 6.239], [1.515, 4.334, 6.281], [6.077, 10.365, 6.243], [4.562, 4.336, 6.282], [6.076, 1.424, 6.794], [4.558, 7.509, 6.811], [7.596, 7.51, 6.811], [3.038, 1.414, 6.8], [1.515, 0.401, 7.051], [4.561, 0.402, 7.055], [3.038, 6.55, 7.184], [6.077, 6.554, 7.19], [4.558, 10.743, 7.381], [7.595, 10.743, 7.383], [3.038, 4.636, 7.448], [6.076, 4.64, 7.462], [3.04, 2.772, 8.067], [6.077, 2.759, 8.094], [7.593, 8.844, 8.119], [4.56, 8.845, 8.116], [3.04, 10.898, 8.751], [6.079, 10.912, 8.774], [1.506, 4.818, 8.909], [4.566, 4.818, 8.918], [3.039, 9.029, 9.49], [1.519, 2.921, 9.54], [6.074, 9.066, 9.492], [4.544, 2.92, 9.545], [1.555, 0.971, 9.747], [4.547, 0.971, 9.761], [9.13, 12.274, 9.968], [6.09, 12.228, 10.092], [3.033, 7.16, 10.106], [6.069, 7.173, 10.148], [4.545, 6.097, 10.318], [1.517, 6.101, 10.301], [3.029, 2.987, 10.709], [7.604, 9.392, 10.73], [6.073, 2.937, 10.765], [4.549, 9.383, 10.726], [1.404, 1.452, 11.732], [4.471, 10.805, 11.985], [3.063, 12.159, 11.792], [4.854, 1.511, 11.757], [6.092, 8.488, 11.799], [7.712, 10.85, 11.956], [6.077, 11.891, 11.887], [3.032, 8.835, 11.913], [6.081, 4.231, 12.056], [4.523, 5.468, 12.041], [3.012, 4.176, 12.019], [1.516, 5.468, 12.016], [2.987, 6.082, 13.086], [6.062, 6.336, 12.953], [3.09, 11.819, 13.604], [4.592, 8.942, 14.065], [3.112, 0.202, 13.598], [3.07, 9.868, 13.511], [6.11, 8.081, 13.576], [7.481, 9.173, 14.033], [7.638, 2.215, 15.308], [6.199, 7.505, 15.318], [4.368, 3.729, 15.195], [7.325, 5.047, 16.501], [3.031, 10.215, 15.408], [4.83, 0.977, 15.914], [1.622, 7.976, 17.915], [5.122, 3.619, 17.98], [4.028, 6.253, 17.036], [5.661, 11.288, 16.374], [0.681, 1.173, 18.009], [4.796, 9.046, 18.157], [2.309, 3.211, 18.337], [5.804, 5.798, 19.91], [2.139, 10.71, 17.879], [3.342, 1.074, 18.385]]}}, {"contact_face": "(211)", "contact_strains_percent": [6.4, -5.4], "area_angstrom2": 74.5, "formula": "Ga64Li44O108", "electron_barrier_eV": -0.07, "hole_barrier_eV": 4.26, "interface_energy_J_per_m2": -4.9, "rough_electron_barriers_at_the_semiconductors_upper_and_lower_faces_from_the_field_in_its_middle_eV": [0.2, -0.34], "k_mesh": [4, 2, 1], "largest_force_eV_per_angstrom": 0.108, "relaxation_settled": true, "thickest_mixed_layer_angstrom": 1.8, "contact_atoms": 44, "contact_atoms_over_3.6_angstrom_from_the_semiconductors": 12, "structure_from_the_learned_potential": {"lattice_angstrom": [[6.077, 0.0, 0.0], [3.038, 12.256, 0.0], [3.593, 4.008, 33.629]], "species": ["Li", "Li", "Li", "O", "O", "Li", "Li", "Li", "Li", "Li", "Li", "O", "O", "O", "O", "Li", "Li", "Li", "Li", "Li", "Li", "O", "O", "O", "O", "Ga", "Ga", "Ga", "Ga", "O", "O", "O", "O", "Ga", "Ga", "Ga", "Ga", "O", "O", "O", "O", "O", "O", "O", "O", "Ga", "Ga", "Ga", "Ga", "O", "O", "O", "O", "Ga", "Ga", "Ga", "Ga", "O", "O", "O", "O", "O", "O", "O", "O", "Ga", "Ga", "Ga", "Ga", "O", "O", "O", "O", "Ga", "Ga", "Ga", "Ga", "O", "O", "O", "O", "O", "O", "O", "O", "Ga", "Ga", "Ga", "Ga", "O", "O", "O", "O", "Ga", "Ga", "Ga", "Ga", "O", "O", "O", "O", "O", "O", "O", "O", "Ga", "Ga", "Ga", "Ga", "O", "O", "O", "O", "Ga", "Ga", "Ga", "Ga", "O", "O", "O", "O", "O", "O", "O", "O", "Ga", "Ga", "Ga", "Ga", "O", "O", "O", "O", "Ga", "Ga", "Ga", "Ga", "O", "O", "O", "O", "O", "O", "O", "O", "Ga", "Ga", "Ga", "Ga", "O", "O", "O", "O", "Ga", "Ga", "Ga", "Ga", "O", "O", "O", "O", "O", "O", "O", "O", "Ga", "Ga", "Ga", "Ga", "O", "O", "O", "Ga", "Ga", "O", "Ga", "Ga", "O", "O", "O", "O", "Li", "Li", "Li", "Li", "O", "O", "Li", "O", "Li", "Li", "Li", "O", "Li", "Li", "Li", "O", "O", "Li", "Li", "Li", "Li", "Li", "Li", "Li", "Li", "Li", "Li", "Li", "Li", "Li", "Li", "Li", "Li", "Li", "Li"], "cartesian_positions_angstrom": [[1.973, 0.681, -14.818], [3.398, 6.329, -13.796], [2.681, 8.396, -14.04], [4.449, 7.787, -13.621], [1.642, 7.038, -13.346], [6.219, 2.857, -12.723], [6.001, 7.444, -12.717], [7.566, 10.485, -12.847], [4.647, 9.585, -12.999], [2.97, 3.679, -12.817], [1.753, 5.826, -11.904], [3.004, 9.787, -11.994], [4.579, 3.469, -11.962], [1.384, 3.971, -11.929], [6.171, 9.718, -11.945], [3.16, 11.772, -11.833], [7.68, 8.373, -11.84], [5.87, 11.581, -11.73], [3.891, 7.728, -11.763], [3.982, 1.603, -11.76], [5.728, 4.922, -11.843], [6.108, 6.42, -10.848], [4.52, 0.066, -10.833], [3.072, 6.351, -10.749], [1.49, 0.016, -10.694], [1.524, 3.362, -10.192], [3.051, 9.593, -10.123], [6.068, 9.457, -10.107], [4.558, 3.328, -10.096], [3.027, 2.281, -10.048], [6.094, 2.319, -9.922], [4.52, 8.488, -9.972], [7.638, 8.508, -9.91], [7.63, 6.591, -9.505], [4.584, 6.558, -9.561], [2.998, 0.41, -9.46], [6.065, 0.454, -9.493], [1.525, 4.684, -8.884], [4.583, 4.691, -8.883], [3.017, 10.845, -8.804], [6.075, 10.788, -8.824], [6.083, 6.748, -8.157], [4.538, 0.628, -8.153], [3.05, 6.734, -8.117], [1.521, 0.617, -8.105], [6.087, 4.849, -7.422], [3.039, 4.865, -7.41], [7.589, 10.967, -7.393], [4.552, 10.98, -7.378], [3.043, 2.937, -7.22], [6.076, 2.932, -7.176], [4.556, 9.059, -7.172], [7.594, 9.052, -7.154], [6.072, 8.068, -6.804], [3.04, 8.07, -6.798], [4.555, 1.957, -6.805], [1.524, 1.969, -6.8], [6.077, 11.341, -6.271], [4.566, 5.19, -6.288], [3.029, 11.346, -6.268], [1.519, 5.194, -6.284], [3.039, 7.604, -5.044], [1.522, 1.492, -5.049], [6.074, 7.603, -5.049], [4.554, 1.487, -5.053], [6.076, 10.878, -4.484], [4.557, 4.751, -4.484], [3.038, 10.878, -4.484], [1.519, 4.751, -4.484], [3.038, 3.757, -4.196], [4.557, 9.885, -4.196], [6.076, 3.757, -4.196], [7.596, 9.885, -4.196], [3.038, 1.848, -3.866], [4.557, 7.976, -3.866], [6.076, 1.848, -3.866], [7.596, 7.976, -3.866], [6.076, 12.213, -3.178], [4.557, 6.085, -3.178], [3.038, 12.213, -3.178], [1.519, 6.085, -3.178], [3.038, 8.141, -2.462], [1.519, 2.013, -2.462], [6.076, 8.141, -2.462], [4.557, 2.013, -2.462], [3.038, 6.251, -1.775], [1.519, 0.123, -1.775], [6.076, 6.251, -1.775], [4.557, 0.123, -1.775], [3.038, 4.341, -1.445], [4.557, 10.469, -1.445], [6.076, 4.341, -1.445], [7.596, 10.469, -1.445], [3.038, 9.476, -1.156], [1.519, 3.348, -1.156], [6.076, 9.476, -1.156], [4.557, 3.348, -1.156], [3.038, 0.476, -0.616], [4.557, 6.604, -0.616], [6.076, 0.476, -0.616], [7.596, 6.604, -0.616], [3.038, 9.008, 0.616], [1.519, 2.88, 0.616], [6.076, 9.008, 0.616], [4.557, 2.88, 0.616], [3.038, 0.008, 1.156], [4.557, 6.136, 1.156], [6.076, 0.008, 1.156], [7.596, 6.136, 1.156], [3.038, 5.143, 1.445], [4.557, 11.271, 1.445], [6.076, 5.143, 1.445], [7.596, 11.271, 1.445], [3.038, 3.233, 1.775], [4.557, 9.361, 1.775], [6.076, 3.233, 1.775], [7.596, 9.361, 1.775], [3.038, 1.343, 2.462], [4.557, 7.471, 2.462], [6.076, 1.343, 2.462], [7.596, 7.471, 2.462], [3.038, 9.527, 3.178], [1.519, 3.399, 3.178], [6.076, 9.527, 3.178], [4.557, 3.399, 3.178], [3.038, 7.636, 3.866], [1.519, 1.509, 3.866], [6.076, 7.636, 3.866], [4.557, 1.509, 3.866], [3.038, 5.727, 4.196], [4.557, 11.855, 4.196], [6.076, 5.727, 4.196], [7.596, 11.855, 4.196], [3.038, 10.861, 4.484], [1.519, 4.734, 4.484], [6.076, 10.861, 4.484], [4.557, 4.734, 4.484], [3.039, 1.865, 5.051], [4.56, 8.005, 5.038], [6.077, 1.87, 5.044], [7.594, 8.004, 5.045], [3.039, 10.42, 6.272], [1.513, 4.266, 6.274], [6.077, 10.426, 6.275], [4.561, 4.263, 6.271], [6.079, 1.398, 6.797], [4.558, 7.546, 6.799], [3.04, 1.394, 6.808], [7.598, 7.544, 6.809], [4.562, 0.427, 7.196], [3.04, 6.544, 7.129], [1.518, 0.43, 7.204], [6.077, 6.559, 7.176], [7.6, 10.755, 7.402], [4.555, 10.748, 7.407], [3.041, 4.639, 7.389], [6.071, 4.64, 7.402], [7.6, 8.888, 8.118], [3.041, 2.742, 8.129], [4.558, 8.872, 8.112], [6.072, 2.712, 8.146], [6.066, 10.925, 8.839], [4.574, 4.808, 8.833], [3.058, 10.954, 8.844], [1.506, 4.784, 8.825], [6.092, 9.064, 9.531], [4.541, 2.904, 9.492], [1.52, 2.938, 9.494], [3.029, 9.044, 9.555], [4.502, 1.008, 10.034], [1.587, 1.063, 10.075], [3.01, 7.125, 9.871], [4.562, 6.17, 10.084], [9.126, 12.306, 10.077], [6.13, 7.17, 10.014], [6.074, 12.132, 10.201], [1.541, 6.05, 10.152], [7.614, 9.41, 10.734], [4.555, 9.248, 10.712], [6.047, 3.216, 10.765], [3.057, 3.313, 10.76], [7.289, 7.93, 11.812], [0.123, 1.71, 11.94], [4.604, 4.063, 11.708], [4.344, 10.656, 11.738], [4.572, 5.894, 11.924], [3.098, 11.976, 11.913], [7.724, 10.883, 11.87], [5.972, 11.614, 12.009], [1.446, 3.84, 11.968], [4.859, 7.891, 11.94], [2.717, 1.796, 11.763], [1.514, 5.758, 11.963], [6.098, 6.147, 12.918], [3.047, 5.814, 12.85], [1.524, 0.258, 13.075], [1.506, 2.183, 13.193], [6.161, 8.144, 13.358], [7.547, 8.02, 14.555], [6.085, 10.01, 13.322], [6.387, 2.664, 14.477], [7.16, 5.249, 16.107], [2.804, 2.545, 14.394], [3.582, 9.964, 16.023], [4.991, 7.857, 14.711], [7.974, 12.306, 15.214], [4.103, 5.101, 15.99], [7.143, 2.57, 17.481], [6.707, 9.931, 16.686], [2.572, 7.653, 17.506], [5.142, 12.381, 16.381], [2.534, 4.843, 18.668], [4.118, 2.427, 17.138], [4.551, 10.083, 18.928], [5.566, 7.369, 17.62], [8.642, 12.02, 18.326]]}, "structure_relaxed_in_r2scan": {"lattice_angstrom": [[6.077, 0.0, 0.0], [3.038, 12.256, 0.0], [3.619, 3.952, 33.572]], "species": ["Li", "Li", "Li", "O", "O", "Li", "Li", "Li", "Li", "Li", "Li", "O", "O", "O", "O", "Li", "Li", "Li", "Li", "Li", "Li", "O", "O", "O", "O", "Ga", "Ga", "Ga", "Ga", "O", "O", "O", "O", "Ga", "Ga", "Ga", "Ga", "O", "O", "O", "O", "O", "O", "O", "O", "Ga", "Ga", "Ga", "Ga", "O", "O", "O", "O", "Ga", "Ga", "Ga", "Ga", "O", "O", "O", "O", "O", "O", "O", "O", "Ga", "Ga", "Ga", "Ga", "O", "O", "O", "O", "Ga", "Ga", "Ga", "Ga", "O", "O", "O", "O", "O", "O", "O", "O", "Ga", "Ga", "Ga", "Ga", "O", "O", "O", "O", "Ga", "Ga", "Ga", "Ga", "O", "O", "O", "O", "O", "O", "O", "O", "Ga", "Ga", "Ga", "Ga", "O", "O", "O", "O", "Ga", "Ga", "Ga", "Ga", "O", "O", "O", "O", "O", "O", "O", "O", "Ga", "Ga", "Ga", "Ga", "O", "O", "O", "O", "Ga", "Ga", "Ga", "Ga", "O", "O", "O", "O", "O", "O", "O", "O", "Ga", "Ga", "Ga", "Ga", "O", "O", "O", "O", "Ga", "Ga", "Ga", "Ga", "O", "O", "O", "O", "O", "O", "O", "O", "Ga", "Ga", "Ga", "Ga", "O", "O", "O", "Ga", "Ga", "O", "Ga", "Ga", "O", "O", "O", "O", "Li", "Li", "Li", "Li", "O", "O", "Li", "O", "Li", "Li", "Li", "O", "Li", "Li", "Li", "O", "O", "Li", "Li", "Li", "Li", "Li", "Li", "Li", "Li", "Li", "Li", "Li", "Li", "Li", "Li", "Li", "Li", "Li", "Li"], "cartesian_positions_angstrom": [[1.962, 0.704, -14.757], [3.445, 6.327, -13.92], [2.665, 8.368, -14.221], [4.445, 7.803, -13.615], [1.669, 7.066, -13.31], [6.229, 2.877, -12.822], [6.005, 7.49, -12.758], [7.56, 10.453, -12.967], [4.614, 9.613, -13.015], [2.977, 3.6, -12.862], [1.806, 5.809, -11.936], [2.987, 9.808, -11.951], [4.594, 3.486, -11.946], [1.391, 3.973, -11.929], [6.171, 9.746, -11.947], [3.156, 11.776, -11.866], [7.681, 8.425, -11.875], [5.857, 11.63, -11.828], [3.806, 7.716, -11.84], [4.076, 1.572, -11.865], [5.745, 4.931, -11.907], [6.109, 6.376, -10.806], [4.532, 0.097, -10.756], [3.066, 6.349, -10.716], [1.493, -0.009, -10.67], [1.518, 3.357, -10.211], [3.045, 9.579, -10.114], [6.06, 9.476, -10.132], [4.558, 3.326, -10.112], [3.022, 2.292, -10.013], [6.097, 2.326, -9.868], [4.526, 8.484, -9.949], [7.619, 8.502, -9.899], [7.623, 6.584, -9.516], [4.588, 6.554, -9.575], [3.007, 0.411, -9.491], [6.064, 0.45, -9.508], [1.526, 4.678, -8.861], [4.577, 4.684, -8.859], [3.018, 10.828, -8.777], [6.074, 10.783, -8.804], [6.081, 6.744, -8.136], [4.538, 0.619, -8.113], [3.042, 6.734, -8.098], [1.525, 0.612, -8.089], [6.086, 4.852, -7.433], [3.038, 4.867, -7.426], [7.587, 10.976, -7.402], [4.553, 10.986, -7.394], [3.043, 2.945, -7.158], [6.075, 2.944, -7.114], [4.554, 9.065, -7.12], [7.593, 9.06, -7.104], [6.072, 8.068, -6.81], [3.037, 8.069, -6.802], [4.557, 1.954, -6.804], [1.523, 1.964, -6.806], [6.075, 11.338, -6.255], [4.563, 5.196, -6.272], [3.031, 11.343, -6.252], [1.518, 5.199, -6.268], [3.039, 7.619, -5.023], [1.522, 1.504, -5.03], [6.075, 7.619, -5.03], [4.555, 1.498, -5.028], [6.076, 10.878, -4.484], [4.557, 4.751, -4.484], [3.038, 10.878, -4.484], [1.519, 4.751, -4.484], [3.038, 3.757, -4.196], [4.557, 9.885, -4.196], [6.076, 3.757, -4.196], [7.596, 9.885, -4.196], [3.038, 1.848, -3.866], [4.557, 7.976, -3.866], [6.076, 1.848, -3.866], [7.596, 7.976, -3.866], [6.076, 12.213, -3.178], [4.557, 6.085, -3.178], [3.038, 12.213, -3.178], [1.519, 6.085, -3.178], [3.038, 8.141, -2.462], [1.519, 2.013, -2.462], [6.076, 8.141, -2.462], [4.557, 2.013, -2.462], [3.038, 6.251, -1.775], [1.519, 0.123, -1.775], [6.076, 6.251, -1.775], [4.557, 0.123, -1.775], [3.038, 4.341, -1.445], [4.557, 10.469, -1.445], [6.076, 4.341, -1.445], [7.596, 10.469, -1.445], [3.038, 9.476, -1.156], [1.519, 3.348, -1.156], [6.076, 9.476, -1.156], [4.557, 3.348, -1.156], [3.038, 0.476, -0.616], [4.557, 6.604, -0.616], [6.076, 0.476, -0.616], [7.596, 6.604, -0.616], [3.038, 9.008, 0.616], [1.519, 2.88, 0.616], [6.076, 9.008, 0.616], [4.557, 2.88, 0.616], [3.038, 0.008, 1.156], [4.557, 6.136, 1.156], [6.076, 0.008, 1.156], [7.596, 6.136, 1.156], [3.038, 5.143, 1.445], [4.557, 11.271, 1.445], [6.076, 5.143, 1.445], [7.596, 11.271, 1.445], [3.038, 3.233, 1.775], [4.557, 9.361, 1.775], [6.076, 3.233, 1.775], [7.596, 9.361, 1.775], [3.038, 1.343, 2.462], [4.557, 7.471, 2.462], [6.076, 1.343, 2.462], [7.596, 7.471, 2.462], [3.038, 9.527, 3.178], [1.519, 3.399, 3.178], [6.076, 9.527, 3.178], [4.557, 3.399, 3.178], [3.038, 7.636, 3.866], [1.519, 1.509, 3.866], [6.076, 7.636, 3.866], [4.557, 1.509, 3.866], [3.038, 5.727, 4.196], [4.557, 11.855, 4.196], [6.076, 5.727, 4.196], [7.596, 11.855, 4.196], [3.038, 10.861, 4.484], [1.519, 4.734, 4.484], [6.076, 10.861, 4.484], [4.557, 4.734, 4.484], [3.038, 1.855, 5.031], [4.559, 7.989, 5.021], [6.077, 1.86, 5.025], [7.594, 7.986, 5.028], [3.04, 10.408, 6.252], [1.517, 4.267, 6.26], [6.08, 10.415, 6.257], [4.562, 4.265, 6.256], [6.08, 1.403, 6.801], [4.558, 7.54, 6.804], [3.04, 1.4, 6.813], [7.597, 7.54, 6.816], [4.562, 0.415, 7.125], [3.04, 6.533, 7.078], [1.52, 0.416, 7.128], [6.078, 6.542, 7.119], [7.601, 10.747, 7.411], [4.558, 10.739, 7.414], [3.043, 4.629, 7.407], [6.074, 4.625, 7.417], [7.599, 8.887, 8.098], [3.046, 2.748, 8.108], [4.561, 8.873, 8.09], [6.073, 2.726, 8.12], [6.07, 10.929, 8.818], [4.569, 4.812, 8.816], [3.055, 10.946, 8.806], [1.514, 4.785, 8.821], [6.096, 9.071, 9.554], [4.544, 2.905, 9.514], [1.526, 2.934, 9.532], [3.029, 9.047, 9.565], [4.517, 1.005, 9.95], [1.572, 1.05, 9.956], [3.012, 7.13, 9.821], [4.565, 6.178, 10.087], [9.128, 12.294, 10.071], [6.131, 7.168, 9.948], [6.073, 12.166, 10.189], [1.543, 6.066, 10.163], [7.618, 9.412, 10.72], [4.554, 9.264, 10.693], [6.048, 3.213, 10.748], [3.062, 3.266, 10.755], [7.324, 7.971, 11.897], [0.092, 1.71, 11.99], [4.599, 4.046, 11.804], [4.388, 10.652, 11.794], [4.567, 5.903, 11.891], [3.111, 11.966, 11.867], [7.72, 10.872, 11.968], [5.979, 11.691, 11.973], [1.447, 3.826, 12.028], [4.818, 7.923, 12.003], [2.817, 1.778, 11.921], [1.528, 5.765, 11.954], [6.09, 6.149, 12.938], [3.067, 5.823, 12.896], [1.503, 0.264, 13.15], [1.48, 2.198, 13.189], [6.143, 8.143, 13.356], [7.519, 8.017, 14.589], [6.054, 10.013, 13.571], [6.305, 2.62, 14.479], [7.214, 5.244, 16.081], [2.758, 2.572, 14.444], [3.528, 9.979, 15.983], [4.959, 7.851, 14.735], [7.938, 12.335, 15.324], [4.168, 5.061, 15.972], [7.135, 2.507, 17.52], [6.681, 9.94, 16.66], [2.585, 7.612, 17.512], [5.1, 12.356, 16.336], [2.538, 4.765, 18.649], [4.114, 2.402, 17.144], [4.587, 10.122, 18.847], [5.554, 7.336, 17.645], [8.652, 12.048, 18.268]]}}], "notes_on_the_results": {"notes": ["in cells 1 and 2 one or more of the contact's atoms have at least four O neighbours, as in their oxide, which the mixed layer's thickness can miss; the barrier is that of this reacted interface", "in cells 1 and 2 the two interfaces together hold much more O than the semiconductor's formula gives, as the search could add and remove atoms; a real contact with less O to draw on could have another barrier", "at electron barriers under 0.31 eV the Fermi level is inside r²SCAN's own conduction band, whose electrons may hold the barrier up", "in all of its cells the two crystals have mixed, so the interface isn't abrupt: the barrier there is that of the mixed layer found, and not of the contact's own crystal and face, and the interface energy includes the heat of that reaction, as far as this thin cell and short search let it go", "the search could add or remove atoms at the chemical potentials given, as if from a reservoir, and the interface energy includes what that gained; had the two crystals been their only source, with pure elements left over, the same cells would give −2.70 J/m², or less if those elements reacted in turn", "in cells 1 and 2 the thin contact has sheared, changed its structure or lost its order, as most atoms in its middle have left its crystal's sites, and the interface energy includes what that gained", "the valence edge is the highest level on the k-mesh, without spin–orbit coupling, so the gap and the hole barrier may be a little over this method's converged values"]}, "run_times": ["structure search with the learned potential PET-MAD, 2 runs (215 to 216 atoms): 1,023 to 1,154 s each on 16 vCPUs (AMD EPYC).", "r²SCAN relaxation, 2 runs (215 to 216 atoms): 285 to 299 s each on 16 vCPUs (Intel Xeon).", "r²SCAN single point (215 atoms): 615 s on 16 vCPUs (AMD EPYC).", "r²SCAN single point (216 atoms): 131 s on 16 vCPUs (AMD EPYC)."]}